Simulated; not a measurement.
{"formula": "Y2ScRh5Si2", "space_group": "P4/mbm", "property": "plasma frequency and Fermi velocity", "method": {"name": "r²SCAN", "program": "The DFT code and BoltzTraP2 26.3.1", "known_error": "In our tests on 28 metals, its plasma frequencies missed the measured ones by 13% in the median and were mostly too high, most of all in the magnets Fe and FeSn, at 1.7 and 2.6 times the measured."}, "notes": ["BoltzTraP2 interpolated the bands from 441 irreducible k-points. The sums over the Fermi surface are at 300 K, without spin–orbit coupling. The plasma frequency is Drude's, unscreened. All electrons are taken to have one mean free path λ, which isn't calculated. Correlations that make electrons heavier are left out."], "caution": "Some of these results are doubtful; see the notes after them.", "values": {"plasma_frequency_eV": 3.88, "rms_fermi_velocity_1e5_m_per_s": 6.11, "resistivity_times_mean_free_path_1e-16_ohm_m2": 20.7, "lowest_plasma_frequency_eV": 1.52, "highest_plasma_frequency_eV": 6.36, "resistivity_times_mean_free_path_along_best_axis_1e-16_ohm_m2": 8.02, "resistivity_times_mean_free_path_along_worst_axis_1e-16_ohm_m2": 98.0}, "structure": {"cell": {"a": 9.845, "c": 3.453}, "sites": [["Y", "4g", 0.1747, 0.6747, 0], ["Sc", "2a", 0, 0, 0], ["Rh", "2c", 0, 0.5, 0.5], ["Rh", "8j", 0.0695, 0.2181, 0.5], ["Si", "4g", 0.377, 0.877, 0]], "relaxed_in": "r²SCAN", "starting_structure": "a calculated one from the Alexandria database"}, "ground_state": {"method": "r²SCAN", "program": "dft", "energy_above_hull_meV_per_atom": 35, "magnetic_order": "none"}, "notes_on_the_results": {"notes": ["The plasma frequency is 1.52 eV in the ab plane and 6.36 along c, with a root mean square of 3.88. On their own k-mesh, these sums have 0.26 states per eV and atom at the Fermi level.", "The resistivity times λ is 98.0 × 10⁻¹⁶ Ω m² in the ab plane and 8.02 along c, with a harmonic mean of 20.7.", "Its free electrons move almost only along one direction. Such a metal often opens a gap by a Peierls distortion, which needs a larger cell or less symmetry than the relaxation allows."]}, "run_times": {"this_property": ["r²SCAN single point with band energies, 7 runs (20 atoms, 126 k-points): from 10 s (bands at 36 k-points) to 2.0 min (bands at 441 k-points) on 16 vCPUs, summing to 6.0 min.", "BoltzTraP2, band interpolation and Boltzmann transport, 4 runs (20 atoms, 12 bands): from 5 s (78 irreducible k-points) to 10 s (441 irreducible k-points) on 4 vCPUs (AMD EPYC), summing to 28 s.", "Together these used 97 vCPU-minutes."]}}